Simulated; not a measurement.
{"formula": "SnO2", "space_group": "P4_2/mnm", "property": "Mössbauer parameters", "of": {"nucleus": "119Sn"}, "method": {"name": "r²SCAN", "program": "dft", "known_error": "In our tests its isomer shifts missed 27 measured ones by 0.12 mm/s on average, and its splittings were typically a quarter off, and too large for tin(II)."}, "notes": ["The parameters are for atoms at rest. The splitting has the sign of eQVzz, for the excited nucleus's tabulated quadrupole moment Q of −132 mb (Stone, IAEA, INDC(NDS)-0833, 2021).", "The isomer shift is against CaSnO₃ or SnO₂, from the density at the nucleus by a straight line that is fitted to measured shifts. How well it ranks similar crystals hasn't been tested.", "Spin–orbit coupling is left out, which can move the gradients at and beside Sn. In our tests it moved some heavy elements' by next to nothing, and Bi's in Bi₂Se₃ by over half.", "The remaining notes are on the crystal's structure and ground state.", "The gap of an oxide of Zn, Cd, In or tetravalent Sn in r²SCAN is often half the real one."], "values": {"sites": {"Sn": {"isomer_shift_mm_per_s": 0.04, "quadrupole_splitting_mm_per_s": -0.48, "Vzz_1e21_V_per_m2": 5.4, "asymmetry": 0.72, "Vzz_axis": "at right angles to c"}}}, "structure": {"cell": {"a": 4.76, "c": 3.201}, "sites": [["Sn", "2a", 0, 0, 0], ["O", "4f", 0.3059, 0.3059, 0]], "relaxed_in": "r²SCAN", "starting_structure": "a calculated one from the Materials Project"}, "measured": ["The measured isomer shift of its Sn atoms is 0.01 mm/s, against BaSnO₃, at room temperature, by Mössbauer spectroscopy, on a bulk sample (Barros et al., Nanomaterials, 2019).", "The measured quadrupole splitting of its Sn atoms is 0.54 mm/s, from 20 to 300 K, by ¹¹⁹Sn Mössbauer spectroscopy (Ibrahim et al., International Journal of Molecular Sciences, 2024)."], "ground_state": {"method": "r²SCAN", "program": "dft", "energy_above_hull_meV_per_atom": 0, "magnetic_order": "none"}, "notes_on_the_results": {"notes": ["By Löwdin's projections, Sn's valence shell holds 0.81 s and 1.43 p electrons, of which the p orbital along the axis of Vzz holds 0.46 electrons, and the two across it 0.48 each on average. These counts move charge from anions to cations, so they compare only between sites with like neighbours, and to about 0.03 electron. So small an imbalance says little about the gradient. In a few test crystals an s electron was worth about +3.6 mm/s of shift, and a p electron −0.4.", "The remaining notes are on the crystal's structure and ground state.", "The crystal's relaxation began in space group Pnnm with 6 atoms in the primitive cell, and ended within 0.03 Å of the higher symmetry of space group P4_2/mnm."]}, "run_times": {"this_property": ["r²SCAN single point with electric field gradients (6 atoms, 504 k-points): 3 s on 4 vCPUs (AMD EPYC).", "r²SCAN single point (6 atoms, 504 k-points): 3 s on 4 vCPUs (AMD EPYC).", "Together these used 24 vCPU-seconds."]}}